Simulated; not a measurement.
{"formula": "C9H8CuN4O3", "space_group": "P-1", "property": "band gap and magnetic moments under pressure", "method": {"name": "r²SCAN+rVV10, from cells of slightly less and more volume with the shape and atoms relaxed, at 0 K", "program": "dft", "known_error": "In our tests of r²SCAN on nine mostly stiff crystals without moments, the gap's dE/d ln V was on average 1.0 eV from the measured one and its dE/dP 7 meV per GPa, though a soft crystal's error per GPa can be many times that, and those tests say nothing of a magnet's slopes."}, "notes": ["Its molecules, chains or layers are only weakly bound to one another, so the modulus, and any slope per GPa, is rough.", "The remaining notes are on the crystal's structure and ground state.", "r²SCAN makes azides too stable beside N₂. So an azide can seem stable though the real one would release energy by giving off N₂.", "Without a U, the gap in r²SCAN+rVV10 of a compound with moments on an open d shell can be several times too narrow.", "r²SCAN+rVV10 can choose the wrong magnetic order, or give one to a crystal that really has none."], "caution": "The crystal's structure or ground state is in some doubt; see the notes after the results.", "structure": {"cell": {"a": 6.203, "b": 8.555, "c": 10.511, "alpha": 101.64, "beta": 96.11, "gamma": 104.63}, "sites": [["Cu", "1a", 0, 0, 0], ["Cu", "1d", 0.5, 0, 0], ["C", "2i", 0.0516, 0.5656, 0.7395], ["C", "2i", 0.0883, 0.7368, 0.4439], ["C", "2i", 0.1258, 0.73, 0.8379], ["C", "2i", 0.1347, 0.3627, 0.5718], ["C", "2i", 0.1602, 0.8876, 0.5429], ["C", "2i", 0.1704, 0.5339, 0.2774], ["C", "2i", 0.204, 0.5131, 0.6644], ["C", "2i", 0.2416, 0.6864, 0.3676], ["C", "2i", 0.3296, 0.3144, 0.9206], ["O", "2i", 0.0286, 0.2105, 0.1235], ["O", "2i", 0.2735, 0.1377, 0.8909], ["O", "2i", 0.336, 0.794, 0.8721], ["N", "2i", 0.2164, 0.0078, 0.6259], ["N", "2i", 0.2595, 0.9682, 0.1147], ["N", "2i", 0.3018, 0.0452, 0.2284], ["N", "2i", 0.3394, 0.1151, 0.3369], ["H", "2i", 0.2482, 0.3206, 0.5104], ["H", "2i", 0.1778, 0.3569, 0.9104], ["H", "2i", 0.2474, 0.0955, 0.7949], ["H", "2i", 0.2851, 0.489, 0.2186], ["H", "2i", 0.3748, 0.5933, 0.6778], ["H", "2i", 0.4169, 0.3594, 0.022], ["H", "2i", 0.4128, 0.7661, 0.3812], ["H", "2i", 0.4419, 0.363, 0.8557]], "relaxed_in": "r²SCAN+rVV10", "starting_structure": "a measured one from the Crystallography Open Database"}, "values": {"gap_slope_with_pressure_meV_per_GPa": -166, "gap_slope_with_log_volume_eV": 2.11, "least_direct_gap_slope_with_log_volume_eV": 2.12, "log_moment_slope_with_log_volume": null, "hydrostatic_bulk_modulus_GPa": 12.7}, "ground_state": {"method": "r²SCAN+rVV10", "program": "dft", "energy_above_hull_meV_per_atom": 319, "band_gap_eV": 1.33, "magnetic_order": "ferromagnetic", "kind_of_order_is_decided_in_this_method": false}, "notes_on_the_results": {"notes": ["With 2% less and more volume (steps of 0.02 in ln V), and the shape and atoms relaxed, in the same magnetic order, the pressure changes by +0.28 and −0.23 GPa, which is a bulk modulus of 12.7 GPa. Each 1% of volume changes a by 0.29%, b by 0.49% and c by 0.41%, and the angles too.", "The r²SCAN+rVV10 gap changes by −42 meV when squeezed and by +42 meV when stretched, so dE/d ln V is 2.11 eV and dE/dP is −165.7 meV per GPa.", "The least direct gap changes by −42 meV when squeezed and by +43 meV when stretched, so its dE/d ln V is 2.12 eV and its dE/dP is −167.0 meV per GPa.", "The moments are too weak for a slope, at 0.047 μB per atom. From the squeezed cell to the stretched one, the integral of the spin density's size is 0.047, 0.047 and 0.047 μB per atom.", "The remaining notes are on the crystal's structure and ground state.", "Its volume ends 7% smaller than in the measured structure from which it began. The calculation leaves out thermal and zero-point expansion.", "The magnetic order is undecided, since the lowest states are too close to rank with confidence."]}, "run_times": {"this_property": ["r²SCAN+rVV10 relaxation in a fixed cell, 11 runs (50 atoms, 72 k-points, spin-polarised): from 51 s (1 step) to 2.9 min (8 steps) on 16 vCPUs, summing to 23 min.", "r²SCAN+rVV10 single point with band energies, 3 runs (50 atoms, 72 k-points, bands at 42 k-points, spin-polarised): 38 to 56 s each on 16 vCPUs (AMD EPYC), summing to 2.3 min.", "Together these used 6.8 vCPU-hours."]}}